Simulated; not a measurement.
{"formula": "Rb2TcBr4F2", "space_group": "C2/m", "property": "effective masses", "method": {"name": "r²SCAN+rVV10 without spin–orbit coupling or phonons, as the bare bands' conductivity masses, averaged over each edge's carriers at 300 K", "program": "The DFT code and BoltzTraP2 26.3.1"}, "notes": ["A carrier's mass is the harmonic mean over directions.", "The distance to the next band is the least at one k-point, among the states within 0.1 eV of the edge.", "The masses are averaged over magnetic domains.", "The moments are held in their order, which a real crystal may have lost at 300 K. Another order, even of nearly the same energy, can halve or double a heavy mass.", "Values are capped at 50 mₑ. A heavier mass is only rough, and the interpolation's noise can make it far too light.", "The remaining notes are on the crystal's structure and ground state.", "Without a U, the gap in r²SCAN+rVV10 of a compound with moments on an open d shell can be several times too narrow.", "r²SCAN+rVV10 can choose the wrong magnetic order, or give one to a crystal that really has none."], "caution": "Some of these results are doubtful; see the notes after them.", "structure": {"cell": {"a": 11.96, "b": 7.269, "c": 7.258, "beta": 127.48}, "sites": [["Rb", "4i", 0.2503, 0, 0.807], ["Tc", "2a", 0, 0, 0], ["Br", "8j", 0.0357, 0.2447, 0.2781], ["F", "4i", 0.1991, 0, 0.1405]], "relaxed_in": "r²SCAN+rVV10", "starting_structure": "a calculated one from the Alexandria database"}, "values": {"electron_mass_mₑ": 22, "electron_masses_by_direction_mₑ": {"along b": 13, "at 4° from c": 18, "at 4° from the normal to the bc plane": "over 50"}, "electron_density_of_states_mass_mₑ": 12, "effective_density_of_conduction_states_at_300_K_per_cm3": 1.1e+21, "distance_to_the_next_conduction_band_of_its_spin_eV": 0.46, "hole_mass_mₑ": 4.7, "hole_masses_by_direction_mₑ": {"at 25° from the normal to the ab plane": 2.6, "along b": 6.4, "at 6° from [10−1]": 9.9}, "hole_density_of_states_mass_mₑ": 5.4, "effective_density_of_valence_states_at_300_K_per_cm3": 3.1e+20, "distance_to_the_next_valence_band_of_its_spin_eV": 0.03}, "ground_state": {"method": "r²SCAN+rVV10", "program": "dft", "energy_above_hull_meV_per_atom": 47, "magnetic_order": "antiferromagnetic"}, "notes_on_the_results": {"notes": ["Electrons: 12.8 mₑ along b, 18.1 at 4° from c and 180 at 4° from the normal to the bc plane, with a harmonic mean of 21.6. Their density-of-states mass, with all bands and valleys, is 12.3 mₑ. At the edge's own wavevector, the next band of its spin lies 0.63 eV higher. Among the states within 0.1 eV of the edge, that vertical distance falls to about 0.46 eV.", "The magnetic cell is twice as large as the crystal's primitive cell. That folds the bands, so the next band can be the same one, brought from another wavevector."], "on_the_method": {"known_error": "We have no test on magnets or on bands as narrow as its electrons' and holes', whose masses depend strongly on the functional, and whose real carriers often hop as small polarons."}}, "run_times": {"this_property": ["r²SCAN+rVV10 single point with band energies, 5 runs (18 atoms, 72 k-points, spin-polarised): from 30 s (bands at 218 k-points) to 3.3 min (bands at 320 k-points) on 16 vCPUs, summing to 9.6 min.", "BoltzTraP2, band interpolation and Boltzmann transport (18 atoms, 10 bands, 532 irreducible k-points): 7 s on 4 vCPUs (AMD EPYC).", "Together these used 2.6 vCPU-hours."]}}